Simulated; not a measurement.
{"formula": "TaCoPd", "space_group": "C2/m", "property": "orbital make-up of the electronic states", "method": {"name": "r²SCAN, with Löwdin's projections of the states", "program": "our DFT code", "known_error": "In our tests on 61 crystals, our DFT code and VASP agreed within 0.05 eV on a centre and 1 point on a share nine times in ten, but another choice of orbitals often changes a share by 10 to 60% of itself, and typically moves a centre by 0.1 eV, or by 0.3 for an early metal's d and 0.7 for a metal's p."}, "notes": ["Our DFT code projects the states on free atoms' orbitals, made orthogonal by Löwdin's method, and our own script averages over energy, so counts and shares are approximate.", "A shell's centre is the mean energy of the middle 80% of its filled states, over all its element's atoms, and its marks are the means around their 10% and 90% points. Its count includes its share of the bonds, so a formally empty shell has one too.", "Energies are from the Fermi level, and states are counted down to −12 eV, or −17 for Ta 5d. A shell may have gaps between its marks, so its centre is a mean and needn't be a level. Weight in a distant band can pull a mark far out, and the centre too.", "Densities of states are of both spins, and are converged to about 5%, except beside narrow peaks and in dips. Those at the Fermi level are averaged over about 0.1 eV, so beside a steep edge they take in its tail.", "The rest of the states lies in shells that aren't named, such as most elements' outer s, or in no orbital, as between the atoms. Most metals' empty p shells aren't projected on, so their neighbours' counts and shares take in part of that weight.", "These states are calculated without spin–orbit coupling, which would split Ta 5d.", "The remaining notes are on the crystal's structure and ground state.", "r²SCAN puts the magnetic metals Cr, Fe and Co too low in energy beside many of their compounds, so one that has been made can seem unstable, most of all where that element is among its competing phases.", "r²SCAN can give a metal moments that are too large, or that the real one lacks, and can choose the wrong order."], "structure": {"cell": {"a": 9.029, "b": 3.138, "c": 6.559, "beta": 110.17}, "sites": [["Ta", "4i", 0.0133, 0, 0.2417], ["Co", "4i", 0.3394, 0, 0.9537], ["Pd", "4i", 0.3306, 0, 0.3916]], "relaxed_in": "r²SCAN", "starting_structure": "a calculated one from the Alexandria database"}, "values": {"filled_shells": {"Ta 5d": {"electrons_per_atom": 4.0, "centre_eV": -2.89, "lower_mark_eV": -5.3, "upper_mark_eV": -0.5}, "Co 3d": {"electrons_per_atom": 7.7, "centre_eV": -2.57, "lower_mark_eV": -4.4, "upper_mark_eV": -1.0}, "Pd 4d": {"electrons_per_atom": 9.2, "centre_eV": -3.75, "lower_mark_eV": -5.3, "upper_mark_eV": -1.8}}, "states_at_the_fermi_level_per_eV_per_atom": 0.31, "mean_states_per_eV_per_atom_in_ranges_from_the_fermi_level": {"−1.5 to 0 eV": 0.84, "−0.3 to 0 eV": 0.65, "0 to 0.3 eV": 0.29, "0 to 1.5 eV": 0.64}, "shares_at_the_fermi_level_percent": {"Ta 5d": 41, "Co 3d": 27, "Pd 4d": 11, "the rest": 21}, "states_at_the_fermi_level_per_eV_per_atom_of_its_element": {"Ta 5d": 0.39, "Co 3d": 0.25, "Pd 4d": 0.1}}, "ground_state": {"method": "r²SCAN", "program": "our DFT code", "energy_above_hull_meV_per_atom": 28, "magnetic_order": "antiferromagnetic"}, "notes_on_the_results": {"notes": ["Within 1.5 eV of the Fermi level the density of states, per eV and atom and averaged over about 0.1 eV, is highest (1.28) at the lower end of that range. Within 1.5 eV of the Fermi level it is lowest (0.23) at +0.10 eV."]}, "run_times": {"this_property": ["Our DFT code, r²SCAN single point with density of states (12 atoms, 330 k-points, 1,848-point k-mesh for the density of states, spin-polarised): 1.9 min on 16 vCPUs (Intel Xeon)."]}}